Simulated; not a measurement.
{"formula": "CsRb2SrCl5", "space_group": "Immm", "property": "orbital make-up of the electronic states", "method": {"name": "r²SCAN+rVV10, with Löwdin's projections of the states", "program": "our DFT code", "known_error": "In our tests on 61 crystals, our DFT code and VASP agreed within 0.05 eV on a centre and 1 point on a share nine times in ten, but another choice of orbitals often changes a share by 10 to 60% of itself, and typically moves a centre by 0.1 eV, or by 0.3 for an early metal's d and 0.7 for a metal's p."}, "notes": ["Our DFT code projects the states on free atoms' orbitals, made orthogonal by Löwdin's method, and our own script averages over energy, so counts and shares are approximate.", "A shell's centre is the mean energy of the middle 80% of its filled states, over all its element's atoms, and its marks are the means around their 10% and 90% points. Its count includes its share of the bonds, so a formally empty shell has one too.", "Energies are from the valence-band top, and states are counted down to −17 eV. A shell may have gaps between its marks, so its centre is a mean and needn't be a level. Weight in a distant band can pull a mark far out, and the centre too.", "The shares of the highest filled and the lowest empty state are means over any states that are degenerate with them. Those within 0.3 eV can differ, since a flatter band nearby can outweigh that state.", "The empty d shell of Sr is projected on for the shares, and not for the counts.", "The empty d shell of Cs isn't projected on, so the other atoms' shares take in part of that weight.", "The d shell of Sr is wide enough to take in part of the neighbours' states, so its weight in the filled states can be too high.", "These states are calculated without spin–orbit coupling, which would split Cs 5p and Rb 4p.", "The remaining notes are on the crystal's structure and ground state.", "The gap of a halide in r²SCAN+rVV10 is typically 25 to 35% too narrow, by our tests."], "caution": "Some of these results are doubtful; see the notes after them.", "structure": {"cell": {"a": 5.452, "b": 7.701, "c": 15.797}, "sites": [["Cs", "2a", 0, 0, 0], ["Rb", "4j", 0.5, 0, 0.2935], ["Sr", "2c", 0.5, 0.5, 0], ["Cl", "2d", 0.5, 0, 0.5], ["Cl", "8l", 0, 0.2511, 0.3678]], "relaxed_in": "r²SCAN+rVV10", "starting_structure": "a calculated one from the Alexandria database"}, "values": {"filled_shells": {"Cs 5p": {"electrons_per_atom": 6.0, "centre_eV": -6.54, "lower_mark_eV": -6.6, "upper_mark_eV": -6.5}, "Rb 4p": {"electrons_per_atom": 6.0, "centre_eV": -8.65, "lower_mark_eV": -8.7, "upper_mark_eV": -8.6}, "Cl 3p": {"electrons_per_atom": 5.8, "centre_eV": -0.85, "lower_mark_eV": -1.8, "upper_mark_eV": -0.3}}, "shares_within_0.3_eV_of_the_valence_band_top_percent": {"Cl 3p": 99, "the rest": 1}, "shares_within_0.3_eV_of_the_conduction_band_bottom_percent": {"Cl 3p": 2, "Sr 4d": 1, "the rest": 98}, "shares_of_the_highest_filled_state_percent": {"Cl 3p": 99, "the rest": 1}, "shares_of_the_lowest_empty_state_percent": {"Sr 4d": 1, "the rest": 99}}, "ground_state": {"method": "r²SCAN+rVV10", "program": "our DFT code", "energy_above_hull_meV_per_atom": 58, "magnetic_order": "none"}, "notes_on_the_results": {"notes": ["The highest energy at which Cs 5p holds most of the states is −6.44 eV, and the next band begins 3.90 eV above that. The highest energy at which Rb 4p holds most of the states is −8.54 eV, and the next band begins 1.95 eV above that.", "The rest of the states lies in shells that aren't named, such as most elements' outer s, or in no orbital, as between the atoms. At the conduction-band bottom it is so large that the named shells are a poor description. Most metals' empty p shells aren't projected on, so their neighbours' counts and shares take in part of that weight."]}, "run_times": {"this_property": ["Our DFT code, r²SCAN+rVV10 single point with density of states, 2 runs (9 atoms, 5×5×5 k-mesh, 11×11×11 k-mesh for the density of states): 36 to 37 s each on 16 vCPUs (Intel Xeon).", "Of these, the runs added for the analysis of the shells (methods run: r²SCAN+rVV10) used 9.6 vCPU-minutes.", "Of these, the runs added for the analysis of the band edges (methods run: r²SCAN+rVV10) used 9.9 vCPU-minutes.", "A calculation may also rest on runs that weren't added for it."]}}